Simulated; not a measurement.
{"formula": "EuMn2GeN", "space_group": "Cmcm", "property": "magnetic ground state among collinear orders", "method": {"name": "r²SCAN", "program": "dft", "known_error": "On metals of V to Ni other than oxides and halides in our tests, it told rightly whether a magnet has a net moment or is an antiferromagnet in 82 of 96, made strong magnets' net moments 14% too large on average, and gave moments to 13 of 22 that have no magnetic order. Its competing phases and elements may have used any of our builds. Put on one zero, their energies agreed within 0.13 meV per atom in nine of ten, but about one magnetic run in fifty ended in another state."}, "notes": ["The moments are spins alone, and a site's is that within a sphere whose radius is about 0.4 of its atom's shortest bond.", "The polarisation is averaged over about 0.1 eV.", "Moments that are too large can reverse the polarisation's sign, as they do in iron.", "Eu's filled 4f levels lie too high, and can add states of one spin at the Fermi level, so the polarisation may be far too large.", "r²SCAN puts Eu's filled 4f levels too high, which narrows the gap of a compound of divalent Eu or closes it, and its volume can be 5% too small. It also binds trivalent Eu too weakly, by about 0.6 eV for each Eu atom beyond its usual error, in our test against measurement.", "In our tests r²SCAN made most magnetic metals' net moments too large, a few by over half. A weak moment can be several times too large, and even a large one may not be real.", "r²SCAN's large moments on Mn made several metals' volumes over 5% too large in our tests."], "caution": "Some of these results are doubtful; see the notes after them.", "values": {"magnetic_order": "ferrimagnetic", "kind_of_order_is_decided_in_this_method": true, "net_moment_μB_per_formula_unit": 6.45, "magnetisation_T": 0.94, "site_moments_μB": {"Eu": 6.54, "Mn": [2.85, -3.06], "Ge": [0.03, -0.1], "N": -0.09}, "spin_polarisation_at_fermi_level_percent": 81, "list_of_orders": [{"order": "the ground state's order (spins opposed in none of the Mn–Mn pairs at 2.86 Å, all at 2.90 Å, all at 3.81 Å, none of the Eu–Eu pairs at 3.76 Å and half of the Eu–Mn pairs at 3.24 Å)", "energy_meV_per_magnetic_atom": -138}, {"order": "spins opposed in none of the Mn–Mn pairs at 2.86 Å, all at 2.90 Å, all at 3.81 Å, all of the Eu–Eu pairs at 3.76 Å and all of the Eu–Mn pairs at 3.24 Å", "energy_meV_per_magnetic_atom": -133}, {"order": "spins opposed in none of the Mn–Mn pairs at 2.86 Å, all at 2.90 Å, all at 3.81 Å, all of the Eu–Eu pairs at 3.76 Å and none of the Eu–Mn pairs at 3.24 Å", "energy_meV_per_magnetic_atom": -131}, {"order": "parallel spins", "energy_meV_per_magnetic_atom": 0}, {"order": "Eu opposed to Mn (spins opposed in none of the Mn–Mn pairs at 2.86 Å, none at 2.90 Å, none at 3.81 Å, none of the Eu–Eu pairs at 3.76 Å and all of the Eu–Mn pairs at 3.24 Å)", "energy_meV_per_magnetic_atom": 0.9}]}, "structure": {"cell": {"a": 3.741, "b": 11.432, "c": 7.456}, "sites": [["Eu", "4c", 0, 0.46, 0.25], ["Mn", "8f", 0, 0.1612, 0.0509], ["Ge", "4c", 0, 0.7342, 0.25], ["N", "4a", 0, 0, 0]], "relaxed_in": "r²SCAN", "starting_structure": "a guess, made by putting other elements into another crystal's structure, and relaxing or resizing it with learned potentials"}, "ground_state": {"method": "r²SCAN", "program": "dft", "energy_above_hull_meV_per_atom": 0}, "notes_on_the_results": {"notes": ["By their coarse meshes of k-points, the list's energies can be several meV off.", "Mn spins are opposed in all of the Mn–Mn pairs at 2.86 Å and in none at 2.97 Å. The pairs of Mn spins that N bridges at over 140° are Mn–N–Mn at 3.76 Å (180°), all opposed.", "This is the lowest state found from 25 collinear starts. The list's distances and energies, per Eu or Mn atom, are from rougher runs with fewer k-points, on the structure relaxed from parallel spins. With the two compared states relaxed and with the full k-points, this state lies 153 meV per Eu or Mn atom below parallel spins. The list leaves out further states, from −102 up.", "In its magnetic order, a distortion shifts atoms by up to 0.03 Å, which is averaged out in the structure that is given. Before that averaging, half of Mn has 1 N at 1.85 Å and half has 1 N at 1.91 Å."]}}